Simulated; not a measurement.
{"formula": "La4Al", "space_group": "C2/m", "property": "relaxed structure and formation energy", "method": {"name": "r²SCAN", "program": "dft", "known_error": "On alloys and other crystals with few anions or none in our tests, it missed measured formation enthalpies by 0.05 eV per atom and volumes by 1.5% on average. Its competing phases and elements may have used any of our builds. Put on one zero, their energies agreed within 0.13 meV per atom in nine of ten, but about one magnetic run in fifty ended in another state."}, "notes": ["The hull is built from a list of measured and predicted phases of these elements, in the same method. Most of those were relaxed by a learned potential and then loosely by DFT, which in a few left the potential's cell as it was.", "The states at the Fermi level are averaged over about 0.1 eV.", "A label such as La1 counts that element's sites, in the structure's order.", "The formation energy is relative to double hcp La and fcc Al.", "Our list of phases has no other structure of this formula, so none was compared.", "r²SCAN can give a metal moments that are too large, or that the real one lacks, and can choose the wrong order."], "values": {"formation_energy_eV_per_atom": -0.162, "energy_above_hull_meV_per_atom": 46, "cohesive_energy_eV_per_atom": 4.02, "band_gap_eV": 0.0, "states_at_fermi_level_per_eV_per_atom": 0.86, "unenhanced_sommerfeld_coefficient_mJ_per_K2_per_mol_of_atoms": 2.02, "density_g_per_cm3": 5.87, "volume_Å3_per_atom": 32.94, "magnetic_order": "ferromagnetic", "kind_of_order_is_decided_in_this_method": true, "net_moment_μB_per_formula_unit": 0.7, "dimensions_of_bonding": 3, "is_polar": false, "nearest_neighbours_Å": {"La–La": 2.99, "La–Al": 3.19}, "neighbours": {"La1": "2 Al at 3.34 Å and 11 La at 3.49 to 4.11 Å", "La2": "8 La at 2.99 to 4.12 Å and 3 Al (1 at 3.19 and 2 at 3.22 Å)", "La3": "4 Al (1 at 3.25, 1 at 3.66 and 2 at 3.96 Å) and 9 La (2 at 3.32 and 7 at 3.77 to 3.99 Å)", "La4": "1 Al at 3.30 Å and 11 La at 3.60 to 3.90 Å", "Al": "10 La at 3.19 to 3.96 Å"}, "lowest_mixture_of_other_formulas": [{"formula": "La3Al", "space_group": "P6_3/mmc", "share_of_atoms": 0.8, "formation_energy_eV_per_atom": -0.259, "structure_is_from": "the Materials Project"}, {"formula": "La", "share_of_atoms": 0.2}], "energy_above_that_mixture_meV_per_atom": 46}, "structure": {"cell": {"a": 12.183, "b": 5.422, "c": 10.557, "beta": 109.11}, "sites": [["La", "4i", 0.019, 0, 0.3387], ["La", "4i", 0.1246, 0, 0.0072], ["La", "4i", 0.3279, 0, 0.8006], ["La", "4i", 0.3371, 0, 0.4474], ["Al", "4i", 0.397, 0, 0.1647]], "relaxed_in": "r²SCAN", "before_relaxation": {"source": "a calculated one from the Alexandria database", "space_group": "C2/m", "cell": {"a": 12, "b": 5.326, "c": 10.603, "beta": 107.39}, "sites": [["La", "4i", 0.019, 0, 0.3398], ["La", "4i", 0.1275, 0, 0.0092], ["La", "4i", 0.3237, 0, 0.7946], ["La", "4i", 0.3347, 0, 0.449], ["Al", "4i", 0.3972, 0, 0.1669]]}}, "notes_on_the_results": {"notes": ["DFT reaches this structure both by itself and after a learned potential has taken the relaxation's first steps. No distortion of lower symmetry was looked for, except any that an order of spins or orbitals brings, so the crystal may be unstable against one."]}, "run_times": {"relaxation_and_ground_state": ["The learned potential PET-MAD, first guess at the structure, which DFT may not use (10 atoms): 11 s on 4 vCPUs (AMD EPYC).", "r²SCAN single point, 3 runs (10 atoms): from 16 s (98 k-points, light settings) to 29 s (30 k-points, spin-polarised) on 4 vCPUs (AMD EPYC), summing to 68 s.", "r²SCAN single point, 11 runs (10 atoms): from 8 s (288 k-points) to 42 s (98 k-points, spin-polarised, light settings) on 16 vCPUs (AMD EPYC), summing to 3.8 min.", "r²SCAN relaxation, 4 runs (10 atoms): from 16 s (120 k-points, 6 steps) to 60 s (120 k-points, spin-polarised, 8 steps) on 16 vCPUs (AMD EPYC), summing to 1.9 min.", "r²SCAN single point with band energies (10 atoms, 288 k-points, bands at 218 k-points, spin-polarised): 41 s on 16 vCPUs (AMD EPYC).", "Together these used 1.8 vCPU-hours."]}}